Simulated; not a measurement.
{"material": "amorphous SiO₂/largely crystalline HfO₂ with an oxide layer of Sr, at 10.9×10¹⁴ cations/cm²", "family": "thinner and thicker dipole layers between amorphous silica and largely crystalline hafnia", "design": {"dopant": "Sr", "codopant": null, "share": 50, "cations": 12}, "added_cations_1e14_per_cm2": {"Sr": 10.88}, "method": "Learned potentials made this structure. NEP89 quenched the two films, and PET-MAD relaxed them, and then, with every mass set to 25 u, melted the middle of the stack at 5000 K, held it at 3200 K for 4.5 ps, cooled it to 1400 K in 9 ps and then to 100 K, and relaxed it. r²SCAN at 500 eV (PAW, Γ point, dipole correction) then relaxed it for up to 12 steps, towards 0.12 eV/Å. Atoms tagged 0 stayed where the potentials put them, and those tagged 2 moved as one body. The undoped stacks' and crystalline oxides' values were calculated beforehand in the DFT code, with the same PAW files. A threshold shift is the vacuum step of a blank, which is the same stack with a layer of HfO₂, less this stack's. The blank's layer has as many cations as this one. What HSE06 adds to the blank is taken from a blank with eight. No cell was tested for whether bonds still join the silica to the hafnia.", "check_against_measurements": "At this dose the method failed its check. With La, Al and Y, mean shifts from the blank were 0.37 V off, where predicting no shift gives 0.29, though the three came out in the measured order. From the stack with no layer, which wasn't the check's zero, they were 0.20 V off. The measured values were interpolated or scaled from other doses, and the other elements and quantities are unchecked at this one. Measured with Sr alone, in other stacks: the most negative of five caps of unknown dose (Kirsch et al., Applied Physics Letters, 2008), whose shifts were 0.25 to 0.6 V in size (Sivasubramani et al., VLSI Symposium 2007).", "limits": "There is no silicon channel, gate metal or fixed charge, and the layer was put at the interface by hand. The potentials have no explicit long-range electrostatics. PET-MAD's energies favour large dipoles more than r²SCAN's do, so it probably exaggerates differences between layers. The slab's free faces can set its gap. The melt's height is fixed by an assumed volume for each oxide, which the added thickness mostly repeats.", "note": "This is one small glass. Its step scatters from glass to glass by 0.6 to 1.2 V, depending on the layer, so only the mean of many is a prediction. A state's shares are as the DFT code divides it among the atoms, and another division would give other shares.", "zero_of_the_shifts": "The blank only adds HfO₂ to HfO₂, which should shift nothing, yet its vacuum step lies 0.41 ± 0.05 V from that of the stack with no layer, for an unknown cause. So the zero of these shifts is unsure by about that much, and those from the blank were mostly more negative than the measured ones.", "threshold_shift_of_all_cells_V": {"mean": -1.608, "standard_error": 0.092, "cells": 128, "mean_from_the_stack_with_no_layer": -1.198}, "r2SCAN": {"vacuum_step_hafnia_less_silica_eV": -0.09, "slab_gap_eV": 3.558, "highest_filled_state_shares": {"O": 0.91, "Si": 0.0, "Hf": 0.0, "Sr": 0.09}, "lowest_empty_state_shares": {"O": 0.65, "Si": 0.15, "Hf": 0.01, "Sr": 0.19}, "threshold_shift_V": -1.362, "largest_force_left_eV_per_angstrom": 0.074, "dopants": {"Sr": {"effective_coordination_number": 5.04, "oxygen_bond_angstrom": 2.515, "share_of_its_oxygens_on_Si": 0.47, "share_of_its_oxygens_on_Hf": 0.55}}, "Si_O_Si_bridges": 42, "oxygens_on_one_Si": 12, "O_O_bonds": 0}, "structure_from_the_learned_potentials": {"cell_angstrom": [10.5, 10.5, 30.0], "elements": "O Si O Si O O Si Si O Si O Si O O O O Si O O O O Si Si O O O Si O O O O O Si O O O O Si O O O O Si O O Si Si Si O O O Si O O Si O O O O O O Si Si O O O O O Si Si Si Si O O O O O Hf O Hf O Hf O O O O Hf O O O Hf O O O Hf Hf O O O O O Hf O O O Hf O O O O O Hf Hf Hf Hf Hf Hf O O Hf O O O O Hf Hf O Hf O O Hf O Hf O O O O Hf Hf Hf O O O O O Sr O O Sr O O Sr Sr Sr Sr O Sr Sr O Sr O O Sr O Sr Sr O O", "tags": "110001111000001110101000011001101010100010010100000011001001111111111100121211121111221212211211111221221222122112122122212212122222111122121211111111111111111111111111", "positions_angstrom": [[6.65, 5.605, 13.54], [6.034, 2.702, 10.832], [5.775, 4.204, 5.4], [0.482, 7.724, 6.043], [7.397, 4.171, 7.41], [2.405, 3.796, 9.859], [6.97, 0.134, 11.413], [0.208, 6.591, 13.375], [4.675, 3.462, 10.552], [7.151, 4.893, 5.963], [1.87, 5.605, 8.279], [2.647, 4.184, 8.289], [4.549, 8.046, 6.301], [10.038, 4.964, 7.275], [6.938, 2.618, 9.492], [5.928, 5.998, 10.934], [5.922, 7.061, 9.735], [0.224, 9.252, 5.499], [7.448, 7.693, 9.627], [6.677, 8.81, 7.414], [5.696, 1.211, 11.427], [1.114, 0.074, 5.952], [10.056, 5.0, 5.644], [2.691, 8.866, 8.204], [0.391, 0.531, 7.32], [0.281, 5.286, 12.315], [3.26, 3.86, 11.258], [0.072, 7.45, 7.619], [1.223, 1.496, 5.17], [10.209, 5.778, 9.778], [0.204, 0.951, 12.112], [8.544, 4.627, 5.139], [3.217, 8.69, 9.814], [0.797, 4.043, 5.163], [9.811, 3.296, 11.026], [3.434, 2.932, 5.455], [7.028, 10.177, 9.829], [5.918, 7.465, 6.932], [4.088, 4.281, 7.554], [10.306, 6.548, 5.161], [10.043, 5.939, 14.699], [8.363, 1.619, 7.505], [0.286, 5.98, 8.299], [8.367, 5.534, 11.488], [2.669, 10.062, 6.005], [6.882, 5.21, 12.029], [9.507, 0.617, 8.127], [7.537, 9.067, 8.76], [5.611, 6.534, 8.225], [2.092, 7.518, 5.991], [8.942, 9.605, 8.232], [4.738, 3.371, 6.357], [8.216, 1.183, 11.592], [9.943, 1.031, 9.63], [7.131, 2.637, 7.894], [1.788, 3.089, 7.417], [6.782, 3.586, 11.949], [5.706, 2.26, 7.128], [6.842, 6.506, 5.995], [1.856, 6.843, 13.495], [4.784, 8.227, 9.918], [9.678, 1.666, 11.11], [2.976, 6.936, 12.239], [4.039, 7.952, 12.843], [3.351, 5.376, 11.904], [2.376, 7.525, 10.748], [10.133, 7.986, 12.824], [2.755, 10.013, 10.56], [2.613, 0.829, 15.736], [9.784, 4.927, 11.093], [1.808, 2.898, 5.779], [3.081, 8.616, 6.639], [9.368, 4.392, 17.286], [2.067, 9.107, 24.857], [7.434, 2.934, 18.946], [5.567, 9.105, 24.853], [7.013, 8.027, 19.056], [0.148, 7.02, 20.731], [8.953, 8.03, 20.884], [3.818, 2.707, 24.419], [7.604, 6.71, 16.406], [4.041, 1.734, 20.733], [7.06, 0.272, 19.056], [2.102, 0.696, 20.981], [3.82, 4.177, 23.028], [7.319, 4.176, 23.037], [5.638, 4.144, 19.233], [2.076, 6.664, 24.801], [2.302, 10.403, 17.101], [0.316, 4.18, 23.04], [7.316, 2.703, 24.423], [0.337, 0.594, 18.988], [5.571, 0.282, 21.216], [9.066, 6.663, 24.808], [4.017, 6.84, 20.717], [0.096, 1.647, 20.703], [3.692, 3.314, 19.584], [5.336, 8.961, 17.479], [2.1, 5.993, 21.032], [2.07, 3.856, 24.849], [7.321, 1.45, 22.837], [5.534, 9.423, 19.539], [3.825, 6.705, 22.843], [0.309, 1.454, 22.842], [2.13, 2.402, 15.925], [5.57, 5.294, 23.325], [0.314, 9.425, 23.043], [7.32, 6.703, 22.846], [7.245, 5.505, 19.136], [3.816, 9.425, 23.036], [9.065, 3.854, 24.857], [5.967, 7.027, 17.464], [10.179, 6.353, 16.772], [3.818, 7.956, 24.43], [2.15, 10.04, 19.15], [0.317, 7.958, 24.436], [9.067, 5.295, 23.333], [4.09, 0.553, 19.1], [5.568, 1.411, 24.789], [7.317, 7.955, 24.433], [3.816, 1.45, 22.837], [9.08, 0.33, 21.146], [7.319, 9.422, 23.039], [5.568, 6.661, 24.802], [7.377, 1.566, 20.616], [0.315, 2.707, 24.427], [5.626, 8.054, 21.105], [5.568, 0.039, 23.32], [0.319, 6.706, 22.851], [9.065, 9.106, 24.861], [2.065, 0.042, 23.326], [5.564, 3.853, 24.85], [7.318, 6.861, 20.723], [0.939, 8.561, 19.759], [0.363, 3.25, 19.427], [9.054, 5.488, 21.167], [2.065, 1.415, 24.794], [9.065, 0.043, 23.326], [9.004, 4.293, 19.381], [2.07, 5.296, 23.327], [5.55, 5.472, 21.188], [9.063, 1.412, 24.8], [10.361, 8.296, 16.614], [1.626, 5.87, 16.656], [4.168, 0.761, 15.285], [0.714, 2.828, 13.735], [5.767, 2.797, 20.856], [5.453, 3.776, 17.207], [3.676, 4.562, 15.742], [2.83, 2.844, 12.41], [1.736, 0.129, 14.534], [7.718, 4.395, 15.53], [2.041, 4.842, 18.838], [9.821, 10.121, 14.334], [0.388, 9.224, 10.836], [3.552, 8.56, 19.69], [10.487, 2.194, 17.138], [3.564, 0.402, 12.687], [9.408, 1.897, 15.062], [2.545, 8.08, 15.89], [6.895, 9.588, 12.581], [4.531, 6.01, 18.861], [9.132, 9.293, 18.822], [4.679, 6.737, 15.922], [6.084, 7.821, 14.11], [5.642, 1.177, 17.172], [8.953, 2.842, 20.936], [10.287, 6.123, 18.946]]}, "structure_after_r2SCAN": {"cell_angstrom": [10.5, 10.5, 30.0], "elements": "O Si O Si O O Si Si O Si O Si O O O O Si O O O O Si Si O O O Si O O O O O Si O O O O Si O O O O Si O O Si Si Si O O O Si O O Si O O O O O O Si Si O O O O O Si Si Si Si O O O O O Hf O Hf O Hf O O O O Hf O O O Hf O O O Hf Hf O O O O O Hf O O O Hf O O O O O Hf Hf Hf Hf Hf Hf O O Hf O O O O Hf Hf O Hf O O Hf O Hf O O O O Hf Hf Hf O O O O O Sr O O Sr O O Sr Sr Sr Sr O Sr Sr O Sr O O Sr O Sr Sr O O", "tags": "110001111000001110101000011001101010100010010100000011001001111111111100121211121111221212211211111221221222122112122122212212122222111122121211111111111111111111111111", "positions_angstrom": [[6.432, 5.592, 13.565], [6.056, 2.821, 10.758], [5.775, 4.204, 5.4], [0.482, 7.724, 6.043], [7.397, 4.171, 7.41], [2.416, 3.8, 9.846], [6.984, 0.267, 11.284], [0.337, 6.796, 13.21], [4.756, 3.638, 10.378], [7.151, 4.893, 5.963], [1.87, 5.605, 8.279], [2.647, 4.184, 8.289], [4.549, 8.046, 6.301], [10.038, 4.964, 7.275], [7.028, 2.697, 9.48], [5.977, 6.047, 10.931], [5.941, 7.088, 9.724], [0.224, 9.252, 5.499], [7.466, 7.712, 9.63], [6.677, 8.81, 7.414], [5.703, 1.322, 11.264], [1.114, 0.074, 5.952], [10.056, 5.0, 5.644], [2.691, 8.866, 8.204], [0.391, 0.531, 7.32], [0.38, 5.44, 12.204], [3.362, 3.954, 11.173], [0.072, 7.45, 7.619], [1.223, 1.496, 5.17], [10.101, 5.823, 9.736], [0.247, 1.084, 12.038], [8.544, 4.627, 5.139], [3.284, 8.757, 9.775], [0.797, 4.043, 5.163], [9.802, 3.407, 11.011], [3.434, 2.932, 5.455], [7.03, 10.257, 9.727], [5.918, 7.465, 6.932], [4.088, 4.281, 7.554], [10.306, 6.548, 5.161], [10.167, 6.231, 14.55], [8.363, 1.619, 7.505], [0.286, 5.98, 8.299], [8.387, 5.601, 11.693], [2.669, 10.062, 6.005], [6.848, 5.245, 12.078], [9.507, 0.617, 8.127], [7.537, 9.067, 8.76], [5.611, 6.534, 8.225], [2.092, 7.518, 5.991], [8.942, 9.605, 8.232], [4.738, 3.371, 6.357], [8.231, 1.286, 11.518], [9.959, 1.113, 9.593], [7.131, 2.637, 7.894], [1.788, 3.089, 7.417], [6.777, 3.635, 11.932], [5.706, 2.26, 7.128], [6.842, 6.506, 5.995], [1.97, 7.013, 13.348], [4.846, 8.291, 9.854], [9.692, 1.776, 11.068], [3.088, 7.044, 12.127], [4.193, 8.026, 12.694], [3.426, 5.466, 11.812], [2.442, 7.599, 10.664], [10.25, 8.161, 12.612], [2.856, 10.102, 10.488], [2.938, 1.346, 15.448], [9.767, 5.034, 11.112], [1.808, 2.898, 5.779], [3.081, 8.616, 6.639], [9.766, 5.019, 17.043], [2.535, 9.907, 24.525], [7.884, 3.676, 18.631], [6.035, 9.905, 24.521], [7.452, 8.765, 18.695], [0.602, 7.748, 20.397], [9.421, 8.78, 20.508], [4.286, 3.508, 24.087], [7.749, 7.328, 15.97], [4.491, 2.471, 20.414], [7.495, 1.015, 18.704], [2.56, 1.423, 20.691], [4.288, 4.977, 22.696], [7.787, 4.976, 22.706], [6.075, 4.856, 18.932], [2.544, 7.464, 24.47], [2.696, 10.987, 16.849], [0.785, 4.98, 22.709], [7.784, 3.503, 24.092], [0.803, 1.319, 18.706], [6.038, 1.044, 20.881], [9.534, 7.463, 24.477], [4.472, 7.594, 20.42], [0.557, 2.394, 20.401], [4.125, 4.061, 19.317], [5.703, 9.699, 17.174], [2.556, 6.745, 20.714], [2.539, 4.656, 24.517], [7.789, 2.251, 22.506], [5.99, 10.174, 19.233], [4.293, 7.505, 22.511], [0.778, 2.254, 22.511], [2.464, 2.914, 15.57], [6.038, 6.094, 22.994], [0.783, 10.226, 22.712], [7.788, 7.504, 22.515], [7.68, 6.233, 18.804], [4.284, 10.225, 22.705], [9.533, 4.654, 24.525], [6.279, 7.758, 17.195], [10.593, 6.881, 16.506], [4.286, 8.756, 24.098], [2.601, 10.754, 18.881], [0.785, 8.759, 24.105], [9.535, 6.095, 23.001], [4.528, 1.298, 18.771], [6.036, 2.211, 24.457], [7.785, 8.756, 24.101], [4.284, 2.25, 22.506], [9.53, 1.089, 20.811], [7.787, 10.223, 22.707], [6.037, 7.461, 24.471], [7.828, 2.308, 20.279], [0.784, 3.507, 24.095], [6.103, 8.811, 20.776], [6.036, 0.839, 22.988], [0.787, 7.506, 22.52], [9.533, 9.906, 24.529], [2.534, 0.842, 22.994], [6.033, 4.653, 24.518], [7.774, 7.618, 20.384], [1.39, 9.233, 19.342], [0.833, 3.993, 19.15], [9.511, 6.257, 20.846], [2.533, 2.215, 24.462], [9.534, 0.843, 22.995], [9.448, 5.01, 19.122], [2.538, 6.096, 22.995], [6.019, 6.238, 20.864], [9.531, 2.212, 24.468], [10.678, 8.835, 16.227], [1.99, 6.44, 16.316], [4.47, 1.225, 14.946], [0.906, 3.011, 13.534], [6.219, 3.542, 20.529], [5.805, 4.406, 16.916], [4.113, 5.15, 15.259], [3.033, 2.909, 12.311], [2.011, 0.539, 14.344], [7.936, 4.9, 15.56], [2.529, 5.559, 18.531], [10.099, 10.373, 14.35], [0.499, 9.417, 10.742], [4.006, 9.308, 19.426], [10.904, 2.864, 16.903], [3.763, 0.509, 12.568], [9.693, 2.149, 15.012], [2.884, 8.679, 15.691], [6.859, 9.725, 12.428], [4.95, 6.73, 18.579], [9.578, 10.045, 18.483], [4.91, 7.375, 15.744], [6.363, 7.975, 13.903], [5.993, 1.744, 16.766], [9.399, 3.588, 20.635], [10.737, 6.797, 18.628]]}, "run_times": ["melt and quench of 2 cells with the learned potential PET-MAD, 64 runs (168 atoms): 3,206 to 5,577 s each on 4 vCPUs (AMD EPYC, Intel Xeon).", "r²SCAN relaxation, 128 runs (168 atoms): 98 to 1,326 s each on 16 vCPUs (AMD EPYC, Intel Xeon).", "HSE06 single point, 4 runs (168 atoms): 426 to 1,154 s each on 16 vCPUs (AMD EPYC, Intel Xeon)."]}